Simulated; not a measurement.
{"formula": "NaCo3(HAsO4)2(AsO4)", "space_group": "C2/c", "property": "band gap", "method": {"name": "HSE06, without phonons or spin–orbit coupling", "program": "dft", "known_error": "In our tests on 44 magnetic insulators of 3d metals, HSE06 missed the measured gap, mostly an edge of absorption, by 0.7 eV on average, and was usually too wide."}, "notes": ["Whether the gap is direct is judged in the zone of the magnetic cell, which is twice as large as the crystal's primitive cell and folds its bands.", "Excitations within a partly filled d shell can absorb light far below this gap.", "The remaining notes are on the crystal's structure and ground state.", "r²SCAN+U can choose the wrong magnetic order, or give one to a crystal that really has none."], "structure": {"cell": {"a": 12.037, "b": 12.39, "c": 6.789, "beta": 113.03}, "sites": [["Na", "4e", 0, -0.0065, 0.25], ["Co", "4e", 0, 0.7166, 0.25], ["Co", "8f", 0.2062, 0.1617, 0.6151], ["H", "8f", 0.1145, 0.4941, 0.8068], ["As", "4e", 0, 0.3146, 0.25], ["As", "8f", 0.2173, 0.1145, 0.1117], ["O", "8f", 0.0341, 0.2379, 0.4745], ["O", "8f", 0.1167, 0.3973, 0.2726], ["O", "8f", 0.1316, 0.4087, 0.8377], ["O", "8f", 0.1461, 0.0037, 0.5957], ["O", "8f", 0.152, 0.1773, 0.8737], ["O", "8f", 0.2124, 0.1878, 0.3152]], "relaxed_in": "r²SCAN+U (U = 2.3 eV on Co)", "starting_structure": "a calculated one from the Materials Project"}, "values": {"band_gap_eV": 3.94, "gap_type": "indirect, but nearly direct", "least_direct_gap_eV": 3.95, "sizes_of_the_largest_moments_within_atomic_spheres_μB": {"Co": 2.67}}, "ground_state": {"method": "r²SCAN+U", "program": "dft", "energy_above_hull_meV_per_atom": 0, "band_gap_eV": 3.04, "magnetic_order": "antiferromagnetic"}, "run_times": {"this_property": ["HSE06 single point with band energies (84 atoms, 6 k-points, bands at 1 k-point, spin-polarised): 2.9 min on 32 vCPUs (AMD EPYC)."]}}